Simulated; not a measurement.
{"formula": "HgNiO2", "space_group": "R-3m", "property": "relaxed structure and formation energy", "method": {"name": "r²SCAN+U (U = 2.4 eV on Ni)", "program": "our DFT code", "known_error": "On oxides and halides with a U in our tests, it missed measured formation enthalpies by 0.03 eV per atom and volumes by 1% on average. Its competing phases and elements may have used any of our builds. Put on one zero, their energies agreed within 0.13 meV per atom in nine of ten, but about one magnetic run in fifty ended in another state."}, "notes": ["A learned potential took the relaxation's first steps, and DFT finished it. No distortion of lower symmetry was looked for, except any that an order of spins or orbitals brings, so the crystal may be unstable against one.", "The values with spin–orbit coupling rest on a further run, with no atom moved and the spins started along c. All the others leave it out. In our tests on six compounds, our DFT code and VASP differed by 0.01 eV per atom on average in the coupling's effect on the formation energy.", "The hull is built from a list of measured and predicted phases of these elements, in the same method. Most of those were relaxed by a learned potential and then loosely by DFT, which in a few left the potential's cell as it was.", "The energies of the metals with a U, and of O₂, F₂ and Cl₂, each have a shift that is fitted to measured formation enthalpies.", "The formation energy is relative to solid Hg, Ni's fitted energy and O₂'s fitted energy.", "Our list of phases has no other structure of this formula, so none was compared.", "The relaxed crystal is itself among the listed phases, one from the Materials Project.", "Its gap is called direct or indirect in the zone of the magnetic cell, which is 4 times as large as the crystal's primitive cell and folds its bands.", "In our tests on oxides of divalent Mn or Ni, the gap in r²SCAN with a U was mostly too narrow, by up to 1.8 eV.", "r²SCAN+U can choose the wrong magnetic order, or give one to a crystal that really has none."], "caution": "Some of these results are doubtful; see the notes after them.", "values": {"formation_energy_eV_per_atom": -0.843, "energy_above_hull_meV_per_atom": 12, "band_gap_eV": 1.39, "gap_is_direct": false, "least_direct_gap_eV": 1.42, "density_g_per_cm3": 9.34, "volume_Å3_per_atom": 12.94, "magnetic_order": "antiferromagnetic", "kind_of_order_is_decided_in_this_method": true, "net_moment_μB_per_formula_unit": 0.0, "formation_energy_with_spin_orbit_eV_per_atom": -0.857, "band_gap_with_spin_orbit_eV": 1.43, "dimensions_of_bonding": 3, "is_polar": false, "nearest_neighbours_Å": {"Hg–O": 1.99, "Ni–O": 2.08}, "neighbours": {"Hg": "2 O at 1.99 Å (180° apart)", "Ni": "6 O at 2.08 Å [NiO₆ octahedron, angles 81 to 99°]", "O": "1 Hg at 1.99 Å and 3 Ni at 2.08 Å"}, "shortest_distances_of_other_pairs_Å": {"Hg–Hg": 3.16, "Ni–Ni": 3.16, "Hg–Ni": 3.51}, "lowest_mixture_of_other_formulas": [{"formula": "HgO", "space_group": "Pnma", "share_of_atoms": 0.5, "formation_energy_eV_per_atom": -0.477, "structure_is_from": "the Materials Project"}, {"formula": "NiO", "space_group": "Fm-3m", "share_of_atoms": 0.5, "formation_energy_eV_per_atom": -1.234, "structure_is_from": "the Materials Project"}], "energy_above_that_mixture_meV_per_atom": 12}, "structure": {"cell": {"a": 3.157, "c": 17.986}, "sites": [["Hg", "3a", 0, 0, 0], ["Ni", "3b", 0, 0, 0.5], ["O", "6c", 0, 0, 0.1107]], "relaxed_in": "r²SCAN+U (U = 2.4 eV on Ni)", "before_relaxation": {"source": "a calculated one from the Materials Project", "space_group": "R-3m", "cell": {"a": 3.21, "c": 18.201}, "sites": [["Hg", "3a", 0, 0, 0], ["Ni", "3b", 0, 0, 0.5], ["O", "6c", 0, 0, 0.1111]]}}, "notes_on_the_results": {"notes": ["Through its 6 O, Ni shares edges with 6 Ni. That count leaves out Hg.", "In its magnetic order, a distortion strains the crystal by up to 0.8% and shifts atoms by up to 0.02 Å, which is averaged out in the structure that is given.", "Occupations of the d shells' natural orbitals, out of 1 for each spin, with U = 2.4 eV on Ni: Ni, majority 1.00 × 2, 0.99 × 3 and minority 0.99 × 3, 0.15 × 2."]}, "run_times": {"relaxation_and_ground_state": ["Our DFT code, r²SCAN+U single point, 12 runs: from 6 s (4 atoms, 196 k-points, light settings) to 48 s (16 atoms, 64 k-points, spin-polarised, light settings) on 4 vCPUs (Intel Xeon), summing to 2.7 min.", "Our DFT code, r²SCAN+U single point, 2 runs (spin-polarised): 11 s (16 atoms, 216 k-points) and 13 s (8 atoms, 432 k-points) on 16 vCPUs.", "Our DFT code, r²SCAN+U relaxation (4 atoms, 432 k-points, spin-polarised, 6 steps): 16 s on 4 vCPUs (Intel Xeon).", "Our DFT code, r²SCAN+U relaxation, 2 runs (spin-polarised): 12 s (8 atoms, 96 k-points, 7 steps) and 18 s (16 atoms, 48 k-points, 8 steps) on 16 vCPUs (Intel Xeon).", "Our DFT code, r²SCAN+U single point with band energies, 2 runs (16 atoms, 216 k-points, spin-polarised): 47 s (bands at 37 k-points) and 54 s (bands at 109 k-points) on 16 vCPUs (Intel Xeon).", "Our DFT code, r²SCAN+U single point with band energies (16 atoms, 30 k-points, bands at 11 k-points, spin-polarised): 44 s on 4 vCPUs (Intel Xeon).", "Our DFT code, r²SCAN+U+SOC single point with band energies (16 atoms, 30 k-points, bands at 11 k-points): 13 s on 16 vCPUs (AMD EPYC).", "Together these used 60 vCPU-minutes."]}}